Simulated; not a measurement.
{"material": "Hf₂Au on diamond(110)", "family": "contacts to diamond", "design": {"semiconductor": "diamond", "face": "(110)", "contact": "Hf2Au", "termination": null}, "name": "Hf₂Au on diamond(110)", "semiconductor": "diamond", "semiconductor_face": "(110)", "contact": "Hf2Au", "contact_structure": "relaxed from COD 1510176", "contact_space_group": "I4/mmm", "spin": "none, so any magnetic order is left out", "terminating_element": null, "segregated_element": null, "method": "Periodic cells of alternating semiconductor and contact, each with two interfaces and its own orientation of the contact, which takes the strain. The learned potential PET-MAD chose each cell's endings and arrangement. Our DFT code then relaxed all but the semiconductor's middle in r²SCAN (PAW, 480 eV). A barrier joins r²SCAN's Fermi level to the bulk's HSE06 band edges through the electrostatic potential in that middle, with spin–orbit coupling in the valence edge. It and the interface energy are means of the cell's two interfaces. The interface energy is against the bulk semiconductor and the strained contact, whose strain energy is the learned potential's, at the chemical potentials given, which are in the middle of any range that is left free, and against the pure element for any added atoms. That with no reservoir has each cell at the potentials that favour it least, of those that the two crystals allow. A relaxation has settled once its forces are under 0.12 eV/Å and the next step promises under 0.03 eV, or once they are under 0.35 eV/Å and two steps have gained under 0.03 eV.", "check_against_measurements": {"summary": "This method failed its comparison with measurements on such contacts. Against published hole barriers of 38 contacts on bare or terminated diamond, it was 0.62 eV off (root mean square), and 0.31 eV too high on average. The difference between two contacts or terminations was 0.66 eV off, which ties with the 0.67 eV of predicting none. Compounds and interface energies are unchecked. That comparison came before terminated faces were made to keep their order, and a rerun of most of those cases was no better. The calculated gap is 5.30 eV, against a measured 5.47 (as quoted by Baumann and Nemanich, Journal of Applied Physics 83, 2072, 1998). So these values are this method's, and aren't known to be a real contact's.", "properties": {}}, "notes": ["with one cell, the barrier is that of the arrangement found, and another search could give a different one", "every interface is clean and at 0 K; the search lets the outer 3 to 4 Å of each crystal mix, which for a reactive metal can take up most or all of the contact, as that may be only 11 Å thick", "the search is short and can miss the lowest arrangement, and the barriers have no image lowering or band bending", "the k-mesh is shifted to leave out the zone's centre, so states at a band's very edge aren't sampled; a negative barrier means that the Fermi level lies in the band, and its size is rough", "VASP supplied the band edges' small steps from the k-mesh to the true extrema, and the spin–orbit shift"], "electron_barrier_eV": 4.31, "hole_barrier_eV": 0.98, "hse06_band_gap_eV": 5.3, "interface_energy_J_per_m2": 2.75, "interface_energy_with_no_reservoir_J_per_m2": 2.75, "values_are": "means over the cells", "cells_without_a_result": 0, "barrier_standard_error_eV": 0.14, "barrier_standard_error_is": "from the 0.14 eV by which such a contact's cells usually scatter", "chemical_potentials_against_the_elements_eV": {"C": 0.0, "Hf": -0.35, "Au": -0.69}, "cells": [{"contact_face": "(001)", "contact_strains_percent": [4.6, -1.4], "area_angstrom2": 53.8, "formula": "C147Au15Hf30", "electron_barrier_eV": 4.31, "hole_barrier_eV": 0.98, "interface_energy_J_per_m2": 2.75, "k_mesh": [4, 4, 1], "largest_force_eV_per_angstrom": 0.304, "relaxation_settled": true, "thickest_mixed_layer_angstrom": 0.0, "contact_atoms": 45, "contact_atoms_over_3.6_angstrom_from_the_semiconductors": 32, "structure_from_the_learned_potential": {"lattice_angstrom": [[0.0, 7.121, 0.0], [-7.553, 0.0, 0.0], [1.981, 1.039, 32.723]], "species": ["Au", "Au", "Au", "Au", "Au", "Hf", "Hf", "Hf", "Hf", "Hf", "C", "C", "C", "C", "C", "C", "C", "C", "C", "C", "C", "C", "C", "C", "C", "C", "C", "C", "C", "C", "C", "C", "C", "C", "C", "C", "C", "C", "C", "C", "C", "C", "C", "C", "C", "C", "C", "C", "C", "C", "C", "C", "C", "C", "C", "C", "C", "C", "C", "C", "C", "C", "C", "C", "C", "C", "C", "C", "C", "C", "C", "C", "C", "C", "C", "C", "C", "C", "C", "C", "C", "C", "C", "C", "C", "C", "C", "C", "C", "C", "C", "C", "C", "C", "C", "C", "C", "C", "C", "C", "C", "C", "C", "C", "C", "C", "C", "C", "C", "C", "C", "C", "C", "C", "C", "C", "C", "C", "C", "C", "C", "C", "C", "C", "C", "C", "C", "C", "C", "C", "C", "C", "C", "C", "C", "C", "C", "C", "C", "C", "C", "C", "C", "C", "C", "C", "C", "C", "C", "C", "C", "C", "C", "C", "C", "C", "C", "Hf", "Hf", "Hf", "Hf", "Hf", "Au", "Au", "Au", "Au", "Au", "Hf", "Hf", "Hf", "Hf", "Hf", "Hf", "Hf", "Hf", "Hf", "Hf", "Au", "Au", "Au", "Au", "Au", "Hf", "Hf", "Hf", "Hf", "Hf", "Hf", "Hf", "Hf", "Hf", "Hf"], "cartesian_positions_angstrom": [[-4.104, 1.226, -10.998], [-7.219, 6.786, -10.996], [-5.659, 4.009, -10.662], [-1.275, 2.617, -10.505], [-2.5, 5.392, -10.504], [-4.942, 6.213, -8.833], [-6.389, 1.799, -8.832], [-3.585, 3.346, -8.721], [-0.192, 4.665, -8.721], [-1.887, 0.446, -8.732], [-7.258, 6.886, -8.454], [-4.072, 1.123, -8.453], [-3.787, 5.339, -6.958], [-7.524, 6.229, -6.954], [-7.543, 2.673, -6.963], [-2.529, 6.208, -6.954], [-3.813, 1.769, -6.957], [-1.252, 1.81, -6.956], [-2.513, 2.643, -6.929], [-1.276, 5.365, -6.935], [-5.047, 2.665, -6.899], [-6.28, 5.347, -6.9], [-5.045, 6.174, -6.783], [-6.282, 1.842, -6.783], [-2.514, 3.553, -5.679], [-0.001, 0.019, -5.691], [-1.26, 4.454, -5.687], [-1.256, 0.893, -5.685], [-0.006, 3.574, -5.689], [-6.298, 4.434, -5.678], [-2.519, 0.002, -5.685], [-3.767, 4.436, -5.681], [-3.783, 0.871, -5.675], [-5.03, 3.58, -5.679], [-5.037, 0.002, -5.644], [-6.297, 0.885, -5.652], [0.003, 6.228, -4.427], [-3.775, 1.784, -4.414], [-0.001, 2.675, -4.416], [-2.52, 2.671, -4.408], [-1.261, 5.344, -4.416], [-3.774, 5.344, -4.414], [-1.259, 1.785, -4.413], [-6.293, 5.336, -4.411], [-5.036, 2.673, -4.412], [-2.52, 6.235, -4.411], [-5.035, 6.232, -4.392], [-6.298, 1.774, -4.397], [0.0, 0.0, -3.147], [-1.259, 4.451, -3.147], [0.0, 3.561, -3.147], [-1.259, 0.89, -3.147], [-5.036, 0.0, -3.147], [-6.294, 4.451, -3.147], [-5.036, 3.561, -3.147], [-6.294, 0.89, -3.147], [-2.518, 0.0, -3.147], [-3.777, 4.451, -3.147], [-2.518, 3.561, -3.147], [-3.777, 0.89, -3.147], [-6.294, 1.78, -1.888], [0.0, 6.231, -1.888], [-6.294, 5.341, -1.888], [0.0, 2.67, -1.888], [-3.777, 1.78, -1.888], [-5.036, 6.231, -1.888], [-3.777, 5.341, -1.888], [-5.036, 2.67, -1.888], [-1.259, 1.78, -1.888], [-2.518, 6.231, -1.888], [-1.259, 5.341, -1.888], [-2.518, 2.67, -1.888], [-5.036, 3.561, -0.629], [-6.294, 0.89, -0.629], [-5.036, 0.0, -0.629], [-6.294, 4.451, -0.629], [-2.518, 3.561, -0.629], [-3.777, 0.89, -0.629], [-2.518, 0.0, -0.629], [-3.777, 4.451, -0.629], [0.0, 3.561, -0.629], [-1.259, 0.89, -0.629], [0.0, 0.0, -0.629], [-1.259, 4.451, -0.629], [-3.777, 5.341, 0.629], [-5.036, 2.67, 0.629], [-3.777, 1.78, 0.629], [-5.036, 6.231, 0.629], [-1.259, 5.341, 0.629], [-2.518, 2.67, 0.629], [-1.259, 1.78, 0.629], [-2.518, 6.231, 0.629], [-6.294, 5.341, 0.629], [-7.553, 2.67, 0.629], [-6.294, 1.78, 0.629], [-7.553, 6.231, 0.629], [-2.518, 0.0, 1.888], [-3.777, 4.451, 1.888], [-2.518, 3.561, 1.888], [-3.777, 0.89, 1.888], [0.0, 0.0, 1.888], [-1.259, 4.451, 1.888], [0.0, 3.561, 1.888], [-1.259, 0.89, 1.888], [-5.036, 0.0, 1.888], [-6.294, 4.451, 1.888], [-5.036, 3.561, 1.888], [-6.294, 0.89, 1.888], [-1.259, 1.78, 3.147], [-2.518, 6.231, 3.147], [-1.259, 5.341, 3.147], [-2.518, 2.67, 3.147], [-6.294, 1.78, 3.147], [-7.553, 6.231, 3.147], [-6.294, 5.341, 3.147], [-7.553, 2.67, 3.147], [-3.777, 1.78, 3.147], [-5.036, 6.231, 3.147], [-3.777, 5.341, 3.147], [-5.036, 2.67, 3.147], [-2.521, 0.005, 4.392], [-1.258, 4.453, 4.397], [-5.042, 3.568, 4.398], [-6.301, 4.457, 4.408], [-7.554, 3.564, 4.411], [-2.518, 3.56, 4.414], [-5.049, -0.001, 4.416], [-0.007, 0.009, 4.409], [-6.304, 0.893, 4.412], [-3.788, 0.884, 4.41], [-1.263, 0.898, 4.422], [-3.778, 4.45, 4.421], [-2.526, 6.232, 5.646], [-1.268, 5.358, 5.645], [-5.048, 2.675, 5.652], [-6.299, 5.345, 5.67], [-6.297, 1.794, 5.669], [-3.782, 1.8, 5.669], [-5.034, 6.238, 5.688], [0.003, 6.217, 5.679], [-7.57, 2.652, 5.682], [-3.788, 5.36, 5.686], [-1.269, 1.781, 5.704], [-2.524, 2.662, 5.696], [-2.505, 0.033, 6.812], [-1.282, 4.428, 6.814], [-5.076, 3.566, 6.87], [-2.532, 3.585, 6.908], [-3.772, 0.923, 6.926], [-6.322, 4.422, 6.928], [-6.285, 0.878, 6.934], [-7.516, 7.123, 6.93], [-3.791, 4.438, 6.943], [-5.014, 0.057, 6.947], [-1.248, 0.827, 6.96], [-0.045, 3.567, 6.959], [-3.704, 5.066, 8.435], [-5.884, 5.853, 8.639], [-7.514, 1.585, 8.685], [-4.173, 2.904, 8.723], [-3.006, 0.003, 8.824], [-1.423, 4.322, 8.876], [-6.476, 3.656, 10.438], [-5.302, 0.829, 10.493], [-0.625, 6.546, 10.522], [-2.114, 2.153, 10.642], [-3.758, 5.005, 11.003], [-5.999, 5.786, 12.467], [-4.472, 2.826, 12.516], [-2.91, 0.085, 12.484], [-1.36, 4.333, 12.439], [-7.437, 1.506, 12.5], [-0.674, 6.454, 14.475], [-6.701, 3.647, 14.485], [-5.207, 0.745, 14.499], [-3.674, 5.039, 14.433], [-2.151, 2.213, 14.464], [-2.944, 0.058, 16.285], [-1.463, 4.327, 16.369], [-7.475, 1.489, 16.282], [-5.912, 5.759, 16.358], [-4.401, 2.91, 16.262], [-0.651, 6.496, 18.134], [-6.704, 3.586, 18.134], [-5.17, 0.783, 18.184], [-3.685, 5.041, 18.17], [-2.195, 2.184, 18.186], [-2.898, 0.02, 20.192], [-1.374, 4.396, 20.122], [-7.458, 1.482, 20.162], [-5.99, 5.691, 20.126], [-4.468, 2.945, 20.198]]}, "structure_relaxed_in_r2scan": {"lattice_angstrom": [[0.0, 7.121, 0.0], [-7.553, 0.0, 0.0], [2.057, 1.064, 32.527]], "species": ["Au", "Au", "Au", "Au", "Au", "Hf", "Hf", "Hf", "Hf", "Hf", "C", "C", "C", "C", "C", "C", "C", "C", "C", "C", "C", "C", "C", "C", "C", "C", "C", "C", "C", "C", "C", "C", "C", "C", "C", "C", "C", "C", "C", "C", "C", "C", "C", "C", "C", "C", "C", "C", "C", "C", "C", "C", "C", "C", "C", "C", "C", "C", "C", "C", "C", "C", "C", "C", "C", "C", "C", "C", "C", "C", "C", "C", "C", "C", "C", "C", "C", "C", "C", "C", "C", "C", "C", "C", "C", "C", "C", "C", "C", "C", "C", "C", "C", "C", "C", "C", "C", "C", "C", "C", "C", "C", "C", "C", "C", "C", "C", "C", "C", "C", "C", "C", "C", "C", "C", "C", "C", "C", "C", "C", "C", "C", "C", "C", "C", "C", "C", "C", "C", "C", "C", "C", "C", "C", "C", "C", "C", "C", "C", "C", "C", "C", "C", "C", "C", "C", "C", "C", "C", "C", "C", "C", "C", "C", "C", "C", "C", "Hf", "Hf", "Hf", "Hf", "Hf", "Au", "Au", "Au", "Au", "Au", "Hf", "Hf", "Hf", "Hf", "Hf", "Hf", "Hf", "Hf", "Hf", "Hf", "Au", "Au", "Au", "Au", "Au", "Hf", "Hf", "Hf", "Hf", "Hf", "Hf", "Hf", "Hf", "Hf", "Hf"], "cartesian_positions_angstrom": [[-3.995, 1.364, -10.699], [-7.337, 6.643, -10.703], [-5.669, 4.006, -10.725], [-1.219, 2.614, -10.597], [-2.558, 5.394, -10.595], [-4.949, 6.254, -8.86], [-6.381, 1.75, -8.859], [-3.627, 3.496, -8.574], [-0.149, 4.509, -8.574], [-1.888, 0.438, -8.621], [-7.232, 6.928, -8.377], [-4.096, 1.074, -8.375], [-3.789, 5.348, -6.947], [-7.504, 6.223, -6.966], [-7.543, 2.659, -6.948], [-2.526, 6.211, -6.923], [-3.827, 1.784, -6.966], [-1.253, 1.796, -6.927], [-2.489, 2.643, -6.915], [-1.29, 5.364, -6.916], [-5.054, 2.675, -6.89], [-6.276, 5.332, -6.89], [-5.036, 6.172, -6.792], [-6.295, 1.836, -6.792], [-2.512, 3.557, -5.674], [-0.002, 0.014, -5.673], [-1.256, 4.452, -5.672], [-1.256, 0.886, -5.677], [0.0, 3.574, -5.679], [-6.293, 4.436, -5.665], [-2.522, 0.002, -5.677], [-3.772, 4.432, -5.678], [-3.778, 0.871, -5.674], [-5.033, 3.572, -5.666], [-5.039, 0.008, -5.657], [-6.298, 0.883, -5.655], [0.004, 6.223, -4.416], [-3.773, 1.784, -4.419], [0.0, 2.669, -4.412], [-2.513, 2.667, -4.407], [-1.263, 5.347, -4.407], [-3.775, 5.338, -4.414], [-1.253, 1.78, -4.407], [-6.288, 5.34, -4.405], [-5.033, 2.67, -4.404], [-2.524, 6.231, -4.406], [-5.029, 6.233, -4.394], [-6.294, 1.781, -4.393], [0.0, 0.0, -3.147], [-1.259, 4.451, -3.147], [0.0, 3.561, -3.147], [-1.259, 0.89, -3.147], [-5.036, 0.0, -3.147], [-6.294, 4.451, -3.147], [-5.036, 3.561, -3.147], [-6.294, 0.89, -3.147], [-2.518, 0.0, -3.147], [-3.777, 4.451, -3.147], [-2.518, 3.561, -3.147], [-3.777, 0.89, -3.147], [-6.294, 1.78, -1.888], [0.0, 6.231, -1.888], [-6.294, 5.341, -1.888], [0.0, 2.67, -1.888], [-3.777, 1.78, -1.888], [-5.036, 6.231, -1.888], [-3.777, 5.341, -1.888], [-5.036, 2.67, -1.888], [-1.259, 1.78, -1.888], [-2.518, 6.231, -1.888], [-1.259, 5.341, -1.888], [-2.518, 2.67, -1.888], [-5.036, 3.561, -0.629], [-6.294, 0.89, -0.629], [-5.036, 0.0, -0.629], [-6.294, 4.451, -0.629], [-2.518, 3.561, -0.629], [-3.777, 0.89, -0.629], [-2.518, 0.0, -0.629], [-3.777, 4.451, -0.629], [0.0, 3.561, -0.629], [-1.259, 0.89, -0.629], [0.0, 0.0, -0.629], [-1.259, 4.451, -0.629], [-3.777, 5.341, 0.629], [-5.036, 2.67, 0.629], [-3.777, 1.78, 0.629], [-5.036, 6.231, 0.629], [-1.259, 5.341, 0.629], [-2.518, 2.67, 0.629], [-1.259, 1.78, 0.629], [-2.518, 6.231, 0.629], [-6.294, 5.341, 0.629], [-7.553, 2.67, 0.629], [-6.294, 1.78, 0.629], [-7.553, 6.231, 0.629], [-2.518, 0.0, 1.888], [-3.777, 4.451, 1.888], [-2.518, 3.561, 1.888], [-3.777, 0.89, 1.888], [0.0, 0.0, 1.888], [-1.259, 4.451, 1.888], [0.0, 3.561, 1.888], [-1.259, 0.89, 1.888], [-5.036, 0.0, 1.888], [-6.294, 4.451, 1.888], [-5.036, 3.561, 1.888], [-6.294, 0.89, 1.888], [-1.259, 1.78, 3.147], [-2.518, 6.231, 3.147], [-1.259, 5.341, 3.147], [-2.518, 2.67, 3.147], [-6.294, 1.78, 3.147], [-7.553, 6.231, 3.147], [-6.294, 5.341, 3.147], [-7.553, 2.67, 3.147], [-3.777, 1.78, 3.147], [-5.036, 6.231, 3.147], [-3.777, 5.341, 3.147], [-5.036, 2.67, 3.147], [-2.517, 0.0, 4.396], [-1.256, 4.449, 4.395], [-5.042, 3.561, 4.398], [-6.296, 4.448, 4.406], [-7.554, 3.56, 4.414], [-2.513, 3.561, 4.405], [-5.029, 0.001, 4.404], [0.01, -0.002, 4.416], [-6.287, 0.89, 4.414], [-3.774, 0.892, 4.41], [-1.249, 0.88, 4.412], [-3.779, 4.441, 4.414], [-2.524, 6.221, 5.658], [-1.264, 5.35, 5.651], [-5.038, 2.682, 5.663], [-6.297, 5.337, 5.67], [-6.29, 1.804, 5.664], [-3.77, 1.809, 5.669], [-5.026, 6.224, 5.674], [0.006, 6.2, 5.679], [-7.559, 2.659, 5.692], [-3.782, 5.352, 5.666], [-1.253, 1.781, 5.683], [-2.51, 2.659, 5.677], [-2.506, 0.039, 6.811], [-1.272, 4.418, 6.816], [-5.082, 3.582, 6.888], [-2.522, 3.573, 6.887], [-3.758, 0.908, 6.913], [-6.322, 4.443, 6.947], [-6.266, 0.851, 6.903], [-7.52, 7.127, 6.892], [-3.759, 4.436, 6.952], [-5.002, 0.05, 6.886], [-1.242, 0.832, 6.926], [-0.03, 3.58, 6.961], [-3.582, 5.137, 8.364], [-5.822, 5.977, 8.567], [-7.475, 1.709, 8.563], [-4.053, 2.78, 8.608], [-2.822, 0.006, 8.865], [-1.357, 4.421, 8.882], [-6.536, 3.658, 10.588], [-5.23, 0.841, 10.525], [-0.475, 6.634, 10.543], [-1.974, 2.212, 10.692], [-3.827, 4.934, 10.698], [-5.897, 5.794, 12.372], [-4.379, 2.89, 12.438], [-2.867, 0.061, 12.324], [-1.316, 4.391, 12.334], [-7.354, 1.535, 12.428], [-0.603, 6.484, 14.39], [-6.639, 3.687, 14.41], [-5.118, 0.767, 14.417], [-3.599, 5.071, 14.41], [-2.083, 2.227, 14.369], [-2.858, 0.093, 16.23], [-1.361, 4.354, 16.318], [-7.394, 1.516, 16.192], [-5.867, 5.778, 16.339], [-4.34, 2.926, 16.166], [-0.595, 6.533, 18.079], [-6.621, 3.595, 18.086], [-5.095, 0.805, 18.106], [-3.615, 5.063, 18.134], [-2.124, 2.222, 18.106], [-2.824, 0.107, 20.19], [-1.32, 4.414, 20.048], [-7.39, 1.506, 20.134], [-5.902, 5.725, 20.044], [-4.398, 2.909, 20.203]]}}], "run_times": ["structure search with the learned potential PET-MAD (192 atoms): 1,355 s on 16 vCPUs (AMD EPYC).", "r²SCAN relaxation in our DFT code (192 atoms): 626 s on 16 vCPUs (Intel Xeon).", "r²SCAN single point in our DFT code (192 atoms): 1,093 s on 16 vCPUs (AMD EPYC)."]}